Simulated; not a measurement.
{"formula": "FeOCl", "space_group": "Pmmn", "property": "the paramagnet's gap, local moments and mass enhancement, from its d electrons' repulsion", "method": {"name": "DFT+DMFT, starting from the crystal as relaxed in r²SCAN+U+rVV10 (U = 2.5 eV on Fe)", "program": "w2dynamics 1.1.5; Quantum ESPRESSO 7.5; TRIQS 4.0.2", "settings": {"double_counting": "following", "bands": "pbesol", "kelvin": 600, "anion_u": true}, "run_in": "PBEsol+DMFT at 600 K", "by_quantity": ["band gap: PBEsol+DMFT at 600 K, paramagnetic"], "in_general": "Dynamical mean-field theory solves open d shells' density–density repulsion by quantum Monte Carlo, without magnetic order, spin–orbit coupling or correlations between atoms. It starts from DFT, with a fixed U lowering anions' p levels. U is from linear response (±0.5 eV), and J 70% of the atom's. Gaps are mostly within 1 eV of measurement (Fe₂O₃'s is nearly doubled), γ within about threefold. Some Mott insulators stay metallic. This calculation starts from PBEsol's bands. In our tests its gaps on r²SCAN's and PBEsol's bands differed by up to about 0.8 eV, either way. On r²SCAN's its γ was lower in 9 of 10 metals, typically by 15%, and so further below measurement in 8. On r²SCAN's bands over a third of the high-spin oxides of Mn, Fe and Co didn't settle, and so got no values. On PBEsol's, the fluoride MnF₂'s gap is 2 to 4 eV too narrow. Quantum ESPRESSO gives the bands and U. TRIQS gives the orbitals and lattice sums, and w2dynamics the Monte Carlo, which TRIQS repeats. Our own scripts run the loop, fit the self-energy, and derive gaps, masses and γ.", "caveats": ["A broad band may give none, though it holds many states. The gap is found from a self-energy that is continued from imaginary frequencies, so gaps that differ by under about 0.4 eV may differ only by noise.", "Hund's coupling, the double counting and the use of a U on anions were chosen here to suit measured gaps, masses and heat capacities, perhaps including this crystal's."]}, "values": {"paramagnet's_state_by_DMFT_(insulator_semimetal_bad_metal_damped_metal_or_Fermi_liquid)": "insulator", "paramagnet's_gap_by_DMFT_in_eV": 4.1, "magnetic_ions'_share_of_the_states_at_the_poorer_edge_of_the_gap_by_DMFT_taken_as_0_if_there_is_no_gap_or_a_wide_band_sets_it_in_%": 32, "mass_enhancement_by_DMFT": null, "electronic_heat_capacity_coefficient_γ_by_DMFT_per_formula_unit_in_mJ/(mol_K²)": null, "paramagnet's_largest_lasting_local_moment_along_one_axis_by_DMFT_in_μB": 4.7, "largest_instantaneous_local_moment_along_one_axis_by_DMFT_in_μB": 4.74}, "structure": {"origin_choice": 2, "cell": {"a": 3.297, "b": 3.779, "c": 7.9}, "sites": [["Fe", "2a", 0.25, 0.25, 0.1155], ["O", "2b", 0.25, 0.75, 0.048], ["Cl", "2b", 0.25, 0.75, 0.668]], "relaxed_in": "r²SCAN+U+rVV10 (U = 2.5 eV on Fe)", "starting_structure": "a measured one from the Crystallography Open Database"}, "notes_on_the_results": {"notes": ["DFT+DMFT of the paramagnet at 600 K, by w2dynamics and TRIQS on Quantum ESPRESSO's PBEsol bands without spin. The p levels are lowered by a fixed U, from linear response in other compounds: 4 eV on Cl and 8 eV on O. The d shells have U from linear response and J at 70% of the free atom's: 6.8 and 0.82 eV for Fe.", "The paramagnet is an insulator, with a gap of 4.1 eV, where the bands have none. In their nearest 0.5 eV, the main bodies of states are 32% Fe d on the filled side and 96% Fe d on the empty one.", "Fe's d shell holds 5.28 electrons with its share of the bonds (6.23 in the bands), and that number fluctuates by ±0.49. Electrons in each orbital, lowest level first (x lies along a, and z at right angles to a and b): mixed 1.02; dxy 1.03; dyz 1.04; dxz 1.09; mixed 1.10.", "Fe's moment is 4.74 μB at any instant, as a root mean square along one axis, and 4.71 μB of that lasts rather than being screened. Its d states peak at about −4.6 and +2.2 eV from the middle of the gap. Peaks that lie over 1 eV away are rough, and may merge. A broad band may give none, though it holds many states. The gap is found from a self-energy that is continued from imaginary frequencies, so gaps that differ by under about 0.4 eV may differ only by noise."]}, "run_times": {"this_calculation": ["Quantum ESPRESSO, DFPT@PBEsol linear-response Hubbard U with its ground state (6 atoms, 1 perturbed atom, coarse k- and q-meshes): 99 s on 16 vCPUs (AMD EPYC)."]}}